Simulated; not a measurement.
{"formula": "TiMoF6", "space_group": "C2/m", "property": "band gap and magnetic moments under pressure", "method": {"name": "r²SCAN+U (U = 1.4 eV on Ti and 2.7 eV on Mo), from cells of slightly less and more volume with the shape and atoms relaxed, at 0 K", "program": "dft", "known_error": "In our tests of r²SCAN on nine mostly stiff crystals without moments, the gap's dE/d ln V was on average 1.0 eV from the measured one and its dE/dP 7 meV per GPa, though a soft crystal's error per GPa can be many times that, and those tests say nothing of a magnet's slopes."}, "notes": ["The remaining notes are on the crystal's structure and ground state.", "The gap in r²SCAN+U may be too narrow, but a U on Mo or W can also open a gap in a crystal that is really a metal.", "r²SCAN+U can choose the wrong magnetic order, or give one to a crystal that really has none.", "With a U, an order of the d orbitals can distort a crystal far more than it really does."], "caution": "Some of these results are doubtful; see the notes after them.", "structure": {"cell": {"a": 7.855, "b": 8.085, "c": 5.58, "beta": 134.69}, "sites": [["Ti", "2a", 0, 0, 0], ["Mo", "2b", 0, 0.5, 0], ["F", "4g", 0, 0.2465, 0], ["F", "4i", 0.1902, 0, 0.8986], ["F", "4i", 0.297, 0, 0.4927]], "relaxed_in": "r²SCAN+U (U = 1.4 eV on Ti and 2.7 eV on Mo)", "starting_structure": "a calculated one from the Open Quantum Materials Database"}, "values": {"gap_slope_with_pressure_meV_per_GPa": null, "gap_slope_with_log_volume_eV": null, "least_direct_gap_slope_with_log_volume_eV": null, "log_moment_slope_with_log_volume": 0.03, "hydrostatic_bulk_modulus_GPa": 37.7}, "ground_state": {"method": "r²SCAN+U", "program": "dft", "energy_above_hull_meV_per_atom": 15, "band_gap_eV": 1.88, "magnetic_order": "antiferromagnetic", "kind_of_order_is_decided_in_this_method": false}, "notes_on_the_results": {"notes": ["With 2% less and more volume (steps of 0.02 in ln V), and the shape and atoms relaxed, in the same magnetic order, the pressure changes by +0.84 and −0.67 GPa, which is a bulk modulus of 37.7 GPa. Each 1% of volume changes a by 0.44%, b by 0.12% and c by 0.40%, and the angles too.", "The r²SCAN+U gap changes by −27 meV when squeezed and by +36 meV when stretched. Those make no single slope. The squeezed side alone gives a dE/d ln V of 1.35 eV and the stretched side 1.80, and neither counts as a result.", "The least direct gap changes by −27 meV when squeezed and by +36 meV when stretched. Those make no single slope. The squeezed side alone gives a dE/d ln V of 1.35 eV and the stretched side 1.80, and neither counts as a result.", "The integral of the spin density's size, which is 0.50 μB per atom, changes by −0.06% when squeezed and by +0.05% when stretched, so d ln m/d ln V is 0.03.", "A small strain leads to a lower energy, so the structure may be unstable, and these results are for it with its symmetry kept.", "The remaining notes are on the crystal's structure and ground state.", "The crystal's relaxation began in space group Fm-3m with 8 atoms in the primitive cell, and didn't keep that symmetry.", "The magnetic order is undecided, since the order that was lowest in rougher runs has no final run on this structure.", "The pattern of the opposed spins is in doubt, since the order that was lowest in rougher runs seems to lack a change of structure by which the ground state gained."]}, "run_times": {"this_property": ["r²SCAN+U relaxation in a fixed cell, 9 runs (16 atoms, 150 k-points, spin-polarised): from 22 s (1 step) to 2.3 min (6 steps) on 16 vCPUs (AMD EPYC), summing to 10 min.", "r²SCAN+U single point with band energies, 3 runs (16 atoms, 150 k-points, bands at 55 k-points, spin-polarised): 19 to 21 s each on 16 vCPUs (AMD EPYC), summing to 61 s.", "Together these used 3.0 vCPU-hours."]}}